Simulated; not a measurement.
{"formula": "BaBe(AsO4)F", "space_group": "Cc", "property": "refractive index and optical absorption", "method": {"name": "r²SCAN by independent particles, moved to HSE06's gap, without excitons, local fields, phonons or spin–orbit coupling", "program": "dft", "known_error": "In our tests on 54 crystals with direct gaps over 1.2 eV, it missed the refractive index measured below the gap by 3% on average, while Abbe numbers were about a quarter too high, and absorption near the edge was often only half the measured."}, "notes": ["The onsets share the error of HSE06's gap. In our tests on 19 crystals other than halides to which it gave over 6 eV, HSE06 missed the measured gap, mostly an edge of absorption, by 0.65 eV on average, and was usually too narrow.", "The remaining notes are on the crystal's structure and ground state.", "The gap in r²SCAN is typically 20 to 30% too narrow, by our tests."], "structure": {"cell": {"a": 7.017, "b": 7.029, "c": 9.272, "beta": 111.22}, "sites": [["Ba", "4a", 0, 0.1254, 0], ["Be", "4a", 0.0918, 0.3751, 0.661], ["As", "4a", 0.4336, 0.134, 0.8329], ["O", "4a", 0.0229, 0.4176, 0.8065], ["O", "4a", 0.1001, 0.1954, 0.336], ["O", "4a", 0.2068, 0.1704, 0.6872], ["O", "4a", 0.3923, 0.1302, 0.002], ["F", "4a", 0.2382, 0.4661, 0.1447]], "relaxed_in": "r²SCAN", "starting_structure": "a calculated one from the Open Quantum Materials Database"}, "values": {"refractive_index_at_long_wavelengths": 1.69, "electronic_permittivity": 2.84, "refractive_index_at_589_nm": 1.7, "birefringence_at_long_wavelengths": 0.009, "birefringence_at_589_nm": 0.01, "abbe_number": 65, "onset_of_direct_absorption_at_1_per_μm_eV": 7.06, "onset_above_band_gap_eV": 0.4, "onset_of_direct_absorption_at_10_per_μm_eV": 7.53, "direct_absorption_at_589_nm_per_μm": 0, "efficiency_of_an_ideal_solar_cell_0.5_μm_thick_by_direct_absorption_percent": 0.0}, "ground_state": {"method": "r²SCAN", "program": "dft", "energy_above_hull_meV_per_atom": 0, "magnetic_order": "none"}, "notes_on_the_results": {"notes": ["Every transition is moved up by 1.21 eV, which makes the least direct gap 6.89 eV, as in HSE06. The band gap in HSE06 is 6.66 eV, and without phonons nothing is absorbed between the two.", "The transition across r²SCAN's least direct gap, at Γ, is weak: its Kane energy 2|p|²/m is 0.01 eV, as a mean over polarisations. The first transition at that point whose mean Kane energy is 1 eV or more lies 0.16 eV higher.", "Some polarisation reaches 1 per μm at 7.01 eV, and at 7.13 eV all of them do, a spread of 0.12 eV. The first polarisation lies at 6° from a and the last along b, 90° apart.", "Up to 14 eV, the mean ε₂, smoothed by 0.1 eV, has peaks of 2.6 at 9.0 eV, 2.5 at 10.0 eV and 3.3 at 12.3 eV."]}, "run_times": {"this_property": ["HSE06 single point with band energies (16 atoms, 30 k-points, bands at 4 k-points): 12 s on 16 vCPUs (AMD EPYC).", "r²SCAN single point with independent-particle optics (16 atoms, 72 k-points, 118 bands, k·p interpolation between the k-points): 78 s on 4 vCPUs (Intel Xeon).", "r²SCAN single point with independent-particle optics (16 atoms, 72 k-points, 1 k-point for the optics, 43 empty bands): 42 s on 4 vCPUs (Intel Xeon).", "Together these used 11 vCPU-minutes."]}}